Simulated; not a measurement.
{"formula": "K5SbO4Br2", "space_group": "Amm2", "property": "spin–orbit splittings at the band edges", "method": {"name": "r²SCAN with spin–orbit coupling", "program": "dft", "known_error": "In our tests on 11 semiconductors with no atom heavier than tellurium, r²SCAN's split-off energies were typically 5% under the measured ones (in Carrier and Wei, arXiv:cond-mat/0403409), while its gaps are usually too narrow, and its spin splittings have had only one test against measurement (Sakano et al., arXiv:1205.3005)."}, "notes": ["The bands, and so the gap, were made self-consistent with spin–orbit coupling, with no atom moved.", "Coordinates of k are in the reciprocal axes of the conventional cell.", "The remaining notes are on the crystal's structure and ground state.", "The gap in r²SCAN+rVV10 is typically 20 to 30% too narrow, by our tests."], "values": {"r²SCAN_gap_without_the_coupling_eV": 2.88, "r²SCAN_gap_with_the_coupling_eV": 2.86, "valence_top_at": "near k = (0, 0.98, 0.01)", "conduction_bottom_at": "Γ", "valence_spin_splitting_meV": 1, "valence_spin_splitting_coefficient_α_eV_Å": "under 0.05", "conduction_spin_splitting_meV": 0, "conduction_spin_splitting_coefficient_α_eV_Å": "under 0.05"}, "structure": {"cell": {"a": 8.468, "b": 10.263, "c": 6.572}, "sites": [["K", "2a", 0, 0, 0], ["K", "8f", 0.3, 0.1792, 0.347], ["Sb", "2b", 0.5, 0, 0.8619], ["O", "4c", 0.3231, 0, 0.0382], ["O", "4e", 0.5, 0.1476, 0.688], ["Br", "4d", 0, 0.182, 0.6181]], "relaxed_in": "r²SCAN+rVV10", "starting_structure": "a calculated one from the Alexandria database"}, "ground_state": {"method": "r²SCAN+rVV10", "program": "dft", "energy_above_hull_meV_per_atom": 83, "magnetic_order": "none"}, "notes_on_the_results": {"notes": ["Without the coupling, neither edge is a threefold level that lies clear of the other bands, so no split-off energy is given.", "Spins at the valence edge: the band's two branches lie 1.1 meV apart. The edge lies 0.014 Å⁻¹ from the zone-boundary point k = (0, 1, 0), where time reversal makes them meet, and under 1 meV higher than the band there. Near that point they have no splitting that is linear in k, or one with a coefficient under 0.05 eV Å. The fit gives about 0.042, which is too small to be resolved here.", "Spins at the conduction edge: the band's two branches lie within 1 meV of each other. Near Γ they have no splitting that is linear in k, or one with a coefficient under 0.05 eV Å."]}, "run_times": {"this_property": ["r²SCAN single point, 2 runs (12 atoms): 10 s (45 k-points) and 11 s (144 k-points) on 4 vCPUs (AMD EPYC).", "r²SCAN single point with band energies, 2 runs (12 atoms, 45 k-points): 9 s (bands at 8 k-points) and 19 s (bands at 53 k-points) on 4 vCPUs (AMD EPYC).", "r²SCAN+SOC single point with band energies (12 atoms, 45 k-points, with a search for the band edges over many further k-points): 44 s on 16 vCPUs (Intel Xeon).", "Together these used 15 vCPU-minutes."]}}